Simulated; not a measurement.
{"material": "amorphous Ge₁₂Se₈₈", "nominal_atomic_percent": {"Ge": 12.0, "Se": 88.0}, "how_its_cells_were_made": "A learned potential (a NEP) cooled 6 melts of about 100 atoms (starting temperature 1200 K) at 0.7 K/ps, under 0.3 GPa, and another, PET-MAD, annealed them. VASP, in r²SCAN+rVV10 without spin, then relaxed each glass's atoms and volume at 0 K. The melts were cooled under a load, which was chosen to bring six trial glasses near their measured densities. So fast a quench leaves more disorder than a real glass has, and the composition may really crystallise or unmix.", "cells": 6, "density": {"method": "The volume that VASP's r²SCAN+rVV10 gave after the learned potential's quench.", "known_error": "It was about 4% under the measured density in 32 chalcogenide glasses and films.", "g_per_cm3": 4.19}, "thermal_conductivity": {"method": "Calculated by the harmonic theory of Allen and Feldman, in r²SCAN+rVV10 without spin, by our plane-wave PAW DFT code. That relaxed each cell's atoms again at its volume, to 0.003 eV/Å, and found its force constants by perturbation theory, at 300 eV and Γ. They were interpolated to 4×4×4 wavevectors, with the long-ranged forces of the Born charges. A mode's diffusivity sums its couplings to the others by the heat flux, and we gave that sum's delta function a Gaussian's standard deviation of 0.35 to 0.37 meV, which is four spacings of the lower half of the modes. The modes have Bose–Einstein statistics, and the structure is frozen at every temperature. Anharmonicity, the long free paths of sound waves, any electrons' heat and a film's interfaces are left out.", "known_error": "It usually reads low, and it failed its check on changes. For about 35 chalcogenide glasses and films at room temperature, it gave a median of about 0.75 of the measured value, and 0.6 to 1.15 for eight in ten. Most bulk selenides read about 0.7, as did Ge₂Sb₂Te₅, the best-measured film, while one laboratory's films and two Te-rich glasses mostly read high. It followed the changes among bulk Ge–Ga–Se glasses, but among like tellurides it did worse than assuming none. Other temperatures are unchecked, and many such glasses soften or crystallise below 600 K.", "numerical_tests": "In tests on about ten chalcogenide cells, another k-point moved the value at 300 K by up to 4%, and the recommended 500 eV by about 1% at most. Leaving out the Born charges' forces lowered it by 2 to 6%. VASP's force constants, with our own sum, gave 7% more in one cell. Twice the atoms moved GeSe₂'s by −1 ± 3%.", "cautions": ["Some of these results are doubtful; see the notes after them."], "at_300_k_w_per_m_k": 0.127, "its_standard_error_over_the_cells": 0.005, "by_cell_at_300_k_w_per_m_k": {"1": 0.128, "2": 0.11, "3": 0.118, "4": 0.141, "5": 0.138, "6": 0.127}, "thermal_diffusivity_at_300_k_mm2_per_s": 0.1, "by_temperature_w_per_m_k": {"100 K": 0.117, "150 K": 0.123, "200 K": 0.125, "250 K": 0.126, "300 K": 0.127, "400 K": 0.128, "500 K": 0.128, "600 K": 0.128}, "notes_on_the_results": {"cautions": ["In cell 4, some interpolated modes away from Γ are imaginary, and are left out."]}}, "minimum_thermal_conductivity": {"method": "Cahill and Pohl's formula, for comparison, with the speeds of sound from Voigt's averages of VASP's r²SCAN+rVV10 elastic constants. For those a learned potential proposed how the ions follow a strain.", "known_error": "It reads high. For about 35 chalcogenides, the value at 300 K was a median 1.3 times the measured one, and 1.1 to 2.1 for eight in ten. Such cells' Young's moduli average about 14% under the measured ones, so the speeds are probably a little low.", "longitudinal_and_transverse_speeds_km_per_s": [1.97, 1.02], "at_300_k_w_per_m_k": 0.22, "at_high_temperature_w_per_m_k": 0.23}, "thermodynamics": {"method": "Our harmonic sums over the same r²SCAN+rVV10 modes of our DFT code, at constant volume.", "known_error": "They weren't checked against measurements. They leave out anharmonicity, expansion, the glass transition and the configurational entropy.", "heat_capacity_j_per_g_k": {"100 K": 0.224, "150 K": 0.265, "200 K": 0.285, "250 K": 0.296, "300 K": 0.303, "400 K": 0.31, "500 K": 0.313, "600 K": 0.315}, "vibrational_entropy_at_300_k_j_per_k_and_mole_of_atoms": 43.1, "zero_point_energy_mev_per_atom": 25.9}, "vibrations": {"method": "Our sums over the same harmonic r²SCAN+rVV10 modes and Allen–Feldman diffusivities of our DFT code, with the cells pooled. A participation ratio is 1 where all atoms share a mode's energy equally.", "known_error": "They weren't checked against measurements. In four cells of various glasses, VASP's wavenumbers agreed within about 5 cm⁻¹ (root mean square). So small a cell describes the lowest band poorly, and overstates a localised mode's participation ratio.", "columns": ["per cent of the modes", "their mean diffusivity in mm²/s", "per cent of the conductivity at 300 K", "their mean participation ratio at Γ", "per cent of the infrared intensity at Γ, by the Born charges of every cell"], "by_wavenumber_per_cm": {"0 to 20": [3.9, 0.373, 15.5, 0.42, 0.1], "20 to 40": [10.9, 0.239, 27.4, 0.46, 0.7], "40 to 60": [11.4, 0.171, 20.6, 0.47, 1.5], "60 to 80": [10.0, 0.126, 13.1, 0.43, 2.0], "80 to 100": [9.7, 0.096, 9.7, 0.4, 2.9], "100 to 120": [8.9, 0.065, 5.9, 0.35, 3.3], "120 to 140": [6.4, 0.036, 2.3, 0.24, 2.6], "140 to 160": [1.4, 0.011, 0.2, 0.1, 0.5], "160 to 180": [0.2, 0.001, 0.0, 0.04, 0.3], "180 to 200": [3.4, 0.007, 0.2, 0.08, 2.5], "200 to 220": [3.0, 0.006, 0.2, 0.07, 2.6], "220 to 240": [5.2, 0.014, 0.7, 0.1, 9.6], "240 to 260": [8.6, 0.019, 1.6, 0.15, 24.3], "260 to 280": [10.3, 0.021, 2.0, 0.16, 25.6], "280 to 300": [4.6, 0.014, 0.6, 0.1, 15.0], "300 to 320": [1.9, 0.007, 0.1, 0.06, 6.0], "320 to 340": [0.1, 0.001, 0.0, 0.02, 0.4]}}, "dielectric_response": {"method": "Perturbation theory in r²SCAN+rVV10 by our DFT code, on one shifted k-point, with the ions' part from the harmonic modes at Γ. One soft mode can dominate that part in a cell, so these are medians over every cell.", "known_error": "These weren't checked against measurements, and defect levels in a quenched cell's gap can inflate them. In 99 chalcogenide cells the electronic constant was a median 6% above that of a method in VASP, and the static one 9%.", "electronic_dielectric_constant": 6.78, "static_dielectric_constant": 8.4, "mean_born_charges_e": {"Ge": 2.31, "Se": -0.32}}, "run_times": ["r²SCAN+rVV10 relaxation, perturbation theory with a field and Allen–Feldman sums in our DFT code, 6 runs (100 atoms): 1,004 to 1,352 s each on 16 vCPUs (AMD EPYC)."]}